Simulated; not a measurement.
{"material": "amorphous SiO₂/largely crystalline HfO₂ with an oxide layer of 75% Ce and 25% Dy", "family": "dipole layers between amorphous silica and largely crystalline hafnia", "design": {"dopant": "Ce", "codopant": "Dy", "share": 25}, "added_cations_1e14_per_cm2": {"Ce": 5.44, "Dy": 1.81}, "method": "Learned potentials made this structure. NEP89 quenched the two films, and PET-MAD relaxed them, and then, with every mass set to 25 u, melted the middle of the stack at 5000 K, held it at 3200 K for 4.5 ps, cooled it to 1400 K in 9 ps and then to 100 K, and relaxed it. r²SCAN in our DFT code at 500 eV (PAW, Γ point, dipole correction) then relaxed it for up to 12 steps, towards 0.12 eV/Å. Atoms tagged 0 stayed where the potentials put them, and those tagged 2 moved as one body. The undoped stacks' and crystalline oxides' values were calculated beforehand in our DFT code, with the same PAW files. A threshold shift is the vacuum step of a blank, which is the same stack with a layer of HfO₂, less this stack's. The learned potential is poor for open 4f shells, so it melted Y in place of Dy, and only the DFT relaxation tells the two apart. There Dy is trivalent, with its 4f electrons held in the core, so their levels are left out of the gap.", "check_against_measurements": "This method missed its check: for six elements, differences between mean shifts were 0.32 V off, where 0.25 was allowed and predicting no change gives 0.44. That supports a large change's direction, and not its size. The other quantities are unchecked. No measured shift was compared for Ce. Measured with Dy alone, in other stacks: about −0.25 V from a 1 nm cap, of which an unknown share reached the interface (Van Elshocht et al., Journal of Vacuum Science and Technology B 27, 209, 2009).", "limits": "There is no silicon channel, gate metal or fixed charge, and the layer was put at the interface by hand. The potentials have no explicit long-range electrostatics. PET-MAD's energies favour large dipoles more than r²SCAN's do, so it probably exaggerates differences between layers. The slab's free faces can set its gap. The melt's height is fixed by an assumed volume for each oxide, which the added thickness mostly repeats.", "note": "This is one small glass. Its step scatters from glass to glass by 0.6 to 1.2 V, depending on the layer, so only the mean of many is a prediction. A state's shares are as our DFT code divides it among the atoms, and another division would give other shares.", "caution": "Some of these results are doubtful; see the notes after them.", "zero_of_the_shifts": "The blank only adds HfO₂ to HfO₂, which should shift nothing, yet its vacuum step lies 0.26 ± 0.05 V from that of the stack with no layer, for an unknown cause. So the zero of these shifts is unsure by about that much, and those from the blank were mostly more negative than the measured ones.", "threshold_shift_of_all_cells_V": {"mean": -0.391, "standard_error": 0.057, "cells": 126, "mean_from_the_stack_with_no_layer": -0.13}, "r2SCAN": {"vacuum_step_hafnia_less_silica_eV": -0.395, "slab_gap_eV": 1.195, "highest_filled_state_shares": {"O": 0.95, "Si": 0.0, "Hf": 0.04, "Ce": 0.0, "Dy": 0.0}, "lowest_empty_state_shares": {"O": 0.04, "Si": 0.0, "Hf": 0.0, "Ce": 0.96, "Dy": 0.0}, "threshold_shift_V": -1.154, "largest_force_left_eV_per_angstrom": 0.221, "dopants": {"Ce": {"effective_coordination_number": 5.36, "oxygen_bond_angstrom": 2.255, "share_of_its_oxygens_on_Si": 0.3, "share_of_its_oxygens_on_Hf": 0.67}, "Dy": {"effective_coordination_number": 5.42, "oxygen_bond_angstrom": 2.275, "share_of_its_oxygens_on_Si": 0.33, "share_of_its_oxygens_on_Hf": 0.67}}, "Si_O_Si_bridges": 41, "oxygens_on_one_Si": 14, "O_O_bonds": 0}, "structure_from_the_learned_potentials": {"cell_angstrom": [10.5, 10.5, 30.0], "elements": "O O Si O O O O O O O Si O O O Si Si O O Si Si O O Si Si O O Si O Si Si O Si Si Si Si Si O Si Si O Si O Si O O O O O Si O O O O O O Si O O O O O O O Si O O Si O O O O O Hf O O Hf O O O O O Hf Hf Hf O Hf O O O O Hf O O O Hf O O Hf Hf O O O O O O O Hf O O O Hf Hf Hf O O O O O O O O Hf O O O Hf Hf Hf O Hf O Hf O O Hf O O O O Hf Hf Hf O O Ce O O O Ce O Ce Ce Ce Ce O Dy O O O O O O O O O Dy O", "tags": "01011101001011010000100101111100011100000000010100001111011111011111100021121221221111222221221111221121121221112112212122112112122221121122122111111111111111111111111", "positions_angstrom": [[8.918, 8.432, 8.636], [3.072, 0.162, 12.388], [9.775, 1.052, 7.402], [7.825, 10.09, 10.479], [9.762, 8.279, 11.169], [5.467, 0.725, 11.263], [4.837, 8.443, 8.234], [10.325, 7.071, 13.553], [6.283, 1.078, 8.85], [0.777, 1.049, 6.815], [6.184, 2.193, 14.268], [5.702, 6.305, 5.805], [1.029, 10.309, 10.739], [5.004, 6.669, 10.263], [7.134, 6.383, 6.678], [1.549, 9.983, 12.236], [3.78, 4.45, 5.55], [2.109, 9.531, 5.69], [1.842, 8.138, 6.531], [5.511, 2.351, 8.204], [5.035, 1.194, 14.952], [2.535, 3.349, 7.504], [4.111, 5.93, 6.201], [7.966, 3.853, 10.664], [6.579, 3.515, 7.981], [1.65, 8.386, 12.316], [0.483, 1.206, 10.2], [3.155, 5.459, 12.324], [0.33, 7.436, 12.075], [8.478, 8.581, 10.219], [4.159, 5.885, 7.825], [8.142, 3.76, 7.703], [2.794, 3.078, 9.073], [3.369, 1.72, 18.451], [1.931, 4.973, 11.392], [10.19, 3.188, 12.408], [8.94, 2.442, 7.103], [2.239, 0.499, 6.388], [9.228, 8.556, 7.045], [8.087, 7.658, 6.276], [5.133, 6.892, 8.668], [8.111, 5.044, 6.678], [3.501, 2.99, 6.24], [4.367, 2.756, 9.273], [4.866, 2.257, 6.73], [10.161, 1.879, 11.424], [2.849, 6.98, 5.882], [6.765, 4.888, 10.886], [3.508, 9.333, 8.563], [3.264, 0.193, 7.669], [6.653, 6.576, 8.22], [2.259, 8.384, 8.1], [7.392, 7.51, 10.771], [0.837, 6.152, 11.212], [2.33, 0.489, 18.196], [4.41, 10.028, 11.56], [0.204, 7.961, 6.588], [2.435, 4.409, 9.959], [7.48, 2.308, 10.771], [6.021, 6.448, 12.855], [4.189, 5.146, 16.163], [1.203, 3.751, 12.23], [8.663, 4.085, 9.214], [6.816, 0.885, 10.379], [3.686, 9.629, 10.141], [9.064, 4.18, 11.817], [6.295, 6.4, 11.247], [1.78, 1.982, 9.656], [3.52, 2.745, 17.19], [9.102, 10.183, 6.793], [2.8, 1.732, 5.457], [9.939, 0.973, 9.022], [10.285, 8.009, 24.116], [5.198, 10.424, 20.873], [4.829, 7.798, 20.31], [6.785, 2.761, 24.119], [2.398, 0.665, 15.492], [1.538, 4.055, 24.49], [3.285, 1.286, 22.729], [7.458, 1.229, 17.934], [10.283, 9.261, 22.533], [3.285, 2.76, 24.116], [3.221, 4.467, 20.267], [10.231, 9.628, 20.308], [4.992, 5.2, 20.982], [10.312, 6.409, 20.3], [8.535, 1.616, 24.543], [3.285, 6.537, 22.731], [6.786, 6.536, 22.73], [8.533, 9.304, 24.491], [8.535, 5.424, 23.018], [9.193, 5.577, 15.813], [10.286, 6.539, 22.727], [1.534, 1.614, 24.541], [10.481, 7.265, 15.524], [9.992, 10.245, 18.362], [9.356, 0.707, 15.873], [2.173, 4.36, 16.726], [3.285, 8.01, 24.118], [5.034, 1.614, 24.542], [1.493, 10.487, 20.886], [6.452, 9.655, 16.05], [10.284, 1.287, 22.73], [6.92, 6.538, 19.243], [1.44, 6.06, 15.982], [5.036, 6.864, 24.543], [9.126, 0.499, 13.867], [6.784, 9.26, 22.534], [10.284, 4.011, 22.536], [7.842, 4.188, 17.796], [6.725, 0.778, 19.859], [8.076, 9.916, 17.159], [6.786, 8.009, 24.118], [4.38, 8.05, 15.207], [0.854, 9.036, 16.093], [5.031, 4.055, 24.491], [8.531, 4.056, 24.493], [6.408, 6.66, 16.532], [6.785, 1.287, 22.731], [8.872, 8.06, 16.742], [8.537, 6.864, 24.543], [5.035, 0.174, 23.018], [8.429, 0.174, 20.852], [8.405, 9.244, 13.938], [3.285, 4.01, 22.533], [6.796, 4.638, 20.264], [6.822, 8.2, 20.499], [1.534, 0.174, 23.015], [5.29, 4.508, 18.674], [5.035, 5.424, 23.018], [5.034, 9.304, 24.491], [8.533, 0.175, 23.018], [6.784, 4.009, 22.535], [3.063, 2.572, 19.788], [0.776, 0.331, 16.819], [1.533, 9.305, 24.489], [4.863, 1.016, 18.425], [8.594, 5.3, 20.922], [3.285, 9.259, 22.533], [10.285, 2.76, 24.119], [8.19, 6.216, 17.464], [1.534, 5.425, 23.018], [1.534, 6.864, 24.543], [0.705, 2.913, 16.821], [6.03, 2.933, 17.472], [2.774, 5.28, 18.488], [5.109, 3.251, 13.589], [0.586, 0.166, 13.321], [4.771, 6.567, 17.799], [7.004, 2.987, 15.45], [3.085, 2.011, 14.092], [4.239, 5.489, 14.102], [3.207, 9.175, 20.174], [4.198, 9.789, 16.294], [1.042, 8.061, 20.055], [6.426, 8.364, 14.128], [7.032, 9.35, 18.908], [9.846, 2.708, 13.904], [5.138, 8.997, 12.499], [7.316, 1.361, 13.481], [2.571, 3.876, 14.697], [1.511, 5.336, 20.897], [6.643, 2.72, 19.948], [3.771, 8.576, 18.002], [9.94, 6.054, 18.478], [9.23, 3.411, 16.015], [8.917, 7.984, 20.536]]}, "structure_after_r2SCAN": {"cell_angstrom": [10.5, 10.5, 30.0], "elements": "O O Si O O O O O O O Si O O O Si Si O O Si Si O O Si Si O O Si O Si Si O Si Si Si Si Si O Si Si O Si O Si O O O O O Si O O O O O O Si O O O O O O O Si O O Si O O O O O Hf O O Hf O O O O O Hf Hf Hf O Hf O O O O Hf O O O Hf O O Hf Hf O O O O O O O Hf O O O Hf Hf Hf O O O O O O O O Hf O O O Hf Hf Hf O Hf O Hf O O Hf O O O O Hf Hf Hf O O Ce O O O Ce O Ce Ce Ce Ce O Dy O O O O O O O O O Dy O", "tags": "01011101001011010000100101111100011100000000010100001111011111011111100021121221221111222221221111221121121221112112212122112112122221121122122111111111111111111111111", "positions_angstrom": [[8.918, 8.432, 8.636], [3.17, 0.081, 12.364], [9.775, 1.052, 7.402], [7.821, 10.078, 10.456], [9.783, 8.353, 11.132], [5.492, 0.695, 11.263], [4.837, 8.443, 8.234], [10.396, 7.042, 13.421], [6.283, 1.078, 8.85], [0.777, 1.049, 6.815], [6.374, 2.249, 14.047], [5.702, 6.305, 5.805], [1.112, 10.292, 10.68], [5.011, 6.684, 10.258], [7.134, 6.383, 6.678], [1.657, 9.932, 12.162], [3.78, 4.45, 5.55], [2.109, 9.531, 5.69], [1.842, 8.138, 6.531], [5.511, 2.351, 8.204], [5.28, 1.319, 14.908], [2.535, 3.349, 7.504], [4.111, 5.93, 6.201], [7.957, 3.842, 10.649], [6.579, 3.515, 7.981], [1.727, 8.328, 12.19], [0.504, 1.179, 10.186], [3.077, 5.598, 12.167], [0.357, 7.444, 11.94], [8.468, 8.573, 10.207], [4.159, 5.885, 7.825], [8.142, 3.76, 7.703], [2.794, 3.078, 9.073], [3.513, 1.688, 18.146], [1.891, 5.034, 11.255], [10.229, 3.196, 12.353], [8.94, 2.442, 7.103], [2.239, 0.499, 6.388], [9.228, 8.556, 7.045], [8.087, 7.658, 6.276], [5.133, 6.892, 8.668], [8.111, 5.044, 6.678], [3.501, 2.99, 6.24], [4.367, 2.756, 9.273], [4.866, 2.257, 6.73], [10.18, 1.816, 11.442], [2.849, 6.98, 5.882], [6.747, 4.863, 10.838], [3.508, 9.333, 8.563], [3.264, 0.193, 7.669], [6.653, 6.576, 8.22], [2.259, 8.384, 8.1], [7.427, 7.473, 10.794], [0.763, 6.173, 11.018], [2.491, 0.46, 17.861], [4.504, 9.944, 11.555], [0.204, 7.961, 6.588], [2.436, 4.451, 9.86], [7.502, 2.295, 10.73], [5.994, 6.382, 12.819], [4.412, 5.082, 15.902], [1.205, 3.791, 12.087], [8.663, 4.085, 9.214], [6.828, 0.878, 10.369], [3.736, 9.581, 10.144], [9.058, 4.152, 11.801], [6.293, 6.367, 11.228], [1.787, 1.997, 9.684], [3.657, 2.745, 16.905], [9.102, 10.183, 6.793], [2.8, 1.732, 5.457], [9.939, 0.973, 9.022], [10.562, 7.994, 23.741], [5.487, 10.362, 20.5], [5.089, 7.766, 19.897], [7.061, 2.746, 23.743], [2.652, 0.664, 15.202], [1.814, 4.039, 24.115], [3.562, 1.271, 22.354], [7.645, 1.236, 17.584], [10.56, 9.246, 22.157], [3.562, 2.745, 23.741], [3.517, 4.449, 19.939], [10.485, 9.612, 19.953], [5.289, 5.207, 20.609], [10.592, 6.393, 19.937], [8.812, 1.6, 24.168], [3.562, 6.522, 22.356], [7.063, 6.521, 22.355], [8.81, 9.289, 24.115], [8.812, 5.409, 22.643], [9.521, 5.452, 15.625], [10.562, 6.523, 22.352], [1.81, 1.598, 24.166], [10.737, 7.188, 15.354], [10.196, 10.196, 18.002], [9.531, 0.69, 15.617], [2.343, 4.334, 16.502], [3.562, 7.995, 23.742], [5.311, 1.599, 24.167], [1.753, 10.473, 20.505], [6.558, 9.587, 15.849], [10.561, 1.272, 22.355], [7.148, 6.535, 18.872], [1.895, 6.12, 15.552], [5.312, 6.849, 24.167], [9.246, 0.49, 13.609], [7.061, 9.244, 22.159], [10.561, 3.996, 22.161], [8.0, 4.21, 17.656], [7.0, 0.769, 19.544], [8.289, 9.896, 16.852], [7.063, 7.994, 23.742], [4.513, 7.867, 15.061], [1.102, 8.98, 15.813], [5.307, 4.04, 24.116], [8.808, 4.041, 24.117], [6.703, 6.657, 16.129], [7.062, 1.272, 22.356], [9.068, 8.033, 16.419], [8.814, 6.848, 24.168], [5.312, 0.158, 22.642], [8.719, 0.202, 20.483], [8.495, 9.262, 13.762], [3.561, 3.995, 22.157], [7.082, 4.598, 19.855], [7.064, 8.18, 20.181], [1.81, 0.159, 22.64], [5.432, 4.505, 18.344], [5.311, 5.409, 22.643], [5.311, 9.289, 24.116], [8.81, 0.16, 22.642], [7.061, 3.994, 22.159], [3.264, 2.546, 19.477], [0.969, 0.297, 16.458], [1.81, 9.29, 24.113], [4.995, 0.962, 18.056], [8.873, 5.286, 20.52], [3.562, 9.244, 22.158], [10.562, 2.745, 23.743], [8.418, 6.197, 17.177], [1.811, 5.409, 22.643], [1.81, 6.849, 24.168], [0.91, 2.884, 16.632], [6.125, 2.911, 17.147], [2.996, 5.309, 18.175], [5.264, 3.146, 13.254], [0.71, 0.094, 13.255], [5.016, 6.582, 17.458], [7.186, 3.105, 15.184], [3.373, 2.11, 13.815], [3.969, 5.916, 14.036], [3.44, 9.133, 19.846], [4.377, 9.871, 16.05], [1.31, 8.06, 19.695], [6.666, 8.138, 14.093], [7.289, 9.346, 18.59], [9.98, 2.695, 13.845], [5.248, 8.943, 12.517], [7.467, 1.384, 13.268], [2.67, 3.869, 14.48], [1.795, 5.342, 20.526], [6.725, 2.688, 19.598], [3.963, 8.572, 17.671], [10.275, 6.129, 18.073], [9.385, 3.298, 15.93], [9.17, 7.974, 20.16]]}, "notes_on_the_results": {"known_limit": "Where our DFT code holds a lanthanide's 4f shell in the core, it uses pslibrary's PAW files with an added f projector. That projector was set by agreement with VASP, so a repeat in VASP isn't wholly independent. "}, "run_times": ["melt and quench of 2 cells with the learned potential PET-MAD, 64 runs (167 atoms): 2,269 to 6,037 s each on 4 vCPUs (AMD EPYC, Intel Xeon).", "r²SCAN relaxation in our DFT code, 127 runs (167 atoms): 453 to 4,989 s each on 16 vCPUs (AMD EPYC, Intel Xeon).", "HSE06 single point in our DFT code, 4 runs (167 atoms): 740 to 1,771 s each on 16 vCPUs (Intel Xeon).", "r²SCAN relaxation in our DFT code, with no result as it passed its time limit: 21,604 s on 16 vCPUs (Intel Xeon)."]}